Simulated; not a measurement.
{"material": "amorphous SiO₂/largely crystalline HfO₂ with an oxide layer of 50% Al and 50% Be, at 3.6×10¹⁴ cations/cm²", "family": "thinner and thicker dipole layers between amorphous silica and largely crystalline hafnia", "design": {"dopant": "Be", "codopant": "Al", "share": 50, "cations": 4}, "added_cations_1e14_per_cm2": {"Al": 1.81, "Be": 1.81}, "method": "Learned potentials made this structure. NEP89 quenched the two films, and PET-MAD relaxed them, and then, with every mass set to 25 u, melted the middle of the stack at 5000 K, held it at 3200 K for 4.5 ps, cooled it to 1400 K in 9 ps and then to 100 K, and relaxed it. r²SCAN at 500 eV (PAW, Γ point, dipole correction) then relaxed it for up to 12 steps, towards 0.12 eV/Å. Atoms tagged 0 stayed where the potentials put them, and those tagged 2 moved as one body. The undoped stacks' and crystalline oxides' values were calculated beforehand in the DFT code, with the same PAW files. A threshold shift is the vacuum step of a blank, which is the same stack with a layer of HfO₂, less this stack's. The blank's layer has as many cations as this one. What HSE06 adds to the blank is taken from a blank with eight. No cell was tested for whether bonds still join the silica to the hafnia.", "check_against_measurements": "At this dose the method failed its check. With La, Al and Y, mean shifts from the blank were 0.165 V off, where predicting no shift gives 0.166, though the three came out in the measured order. From the stack with no layer, which wasn't the check's zero, they were 0.05 V off. The measured values were interpolated or scaled from other doses, and the other elements and quantities are unchecked at this one. Measured with Al alone, in other stacks: +40 mV for each 10¹⁴/cm² (Suarez-Segovia et al., IEEE Electron Device Letters), and +0.12 V for 0.56 nm of its oxide (Zheng et al., IEEE Transactions on Electron Devices, 2022). No measured shift was compared for Be.", "limits": "There is no silicon channel, gate metal or fixed charge, and the layer was put at the interface by hand. The potentials have no explicit long-range electrostatics. PET-MAD's energies favour large dipoles more than r²SCAN's do, so it probably exaggerates differences between layers. The slab's free faces can set its gap. The melt's height is fixed by an assumed volume for each oxide, which the added thickness mostly repeats.", "note": "This is one small glass. Its step scatters from glass to glass by 0.6 to 1.2 V, depending on the layer, so only the mean of many is a prediction. A state's shares are as the DFT code divides it among the atoms, and another division would give other shares.", "zero_of_the_shifts": "The blank only adds HfO₂ to HfO₂, which should shift nothing, yet its vacuum step lies 0.21 ± 0.05 V from that of the stack with no layer, for an unknown cause. So the zero of these shifts is unsure by about that much, and those from the blank were mostly more negative than the measured ones.", "threshold_shift_of_all_cells_V": {"mean": 0.135, "standard_error": 0.071, "cells": 126, "mean_from_the_stack_with_no_layer": 0.341}, "r2SCAN": {"vacuum_step_hafnia_less_silica_eV": -1.584, "slab_gap_eV": 4.344, "highest_filled_state_shares": {"O": 0.94, "Si": 0.04, "Hf": 0.0, "Be": 0.02, "Al": 0.0}, "lowest_empty_state_shares": {"O": 0.4, "Si": 0.0, "Hf": 0.6, "Be": 0.0, "Al": 0.0}, "threshold_shift_V": 0.335, "largest_force_left_eV_per_angstrom": 0.107, "dopants": {"Al": {"effective_coordination_number": 4.14, "oxygen_bond_angstrom": 1.811, "share_of_its_oxygens_on_Si": 0.67, "share_of_its_oxygens_on_Hf": 0.44}, "Be": {"effective_coordination_number": 2.87, "oxygen_bond_angstrom": 1.555, "share_of_its_oxygens_on_Si": 0.83, "share_of_its_oxygens_on_Hf": 0.17}}, "Si_O_Si_bridges": 40, "oxygens_on_one_Si": 16, "O_O_bonds": 0}, "structure_from_the_learned_potentials": {"cell_angstrom": [10.5, 10.5, 27.0], "elements": "O O O O O O O O O O Si O O Si O Si O Si Si Si O O Si O Si Si O O O O O O O O O Si Si Si Si O O O O Si Si Si Si O O O O O O Si O Si Si Si O Si Si O O O Si O O O O O O O Hf O O Hf O O O Hf Hf O Hf O Hf Hf Hf Hf O Hf O O Hf O O O Hf Hf Hf O O O O O O O O O O O O Hf Hf O Hf Hf O O O Hf O O Hf O O O O O Hf O O O O O O Hf O O Hf O O O O Hf Be Be O O O O Al Al O", "tags": "000000101001100110010111001110000001011111110011010100101011101010111111111211222211112211212122112222211112221211221211111121212122122122112222111111111", "positions_angstrom": [[5.554, 1.892, 6.106], [6.562, 4.452, 5.598], [10.26, 9.547, 7.543], [0.335, 1.472, 8.662], [4.855, 10.169, 7.47], [3.696, 0.195, 5.13], [8.844, 4.907, 11.411], [0.95, 10.071, 5.217], [0.788, 8.625, 12.076], [6.982, 8.707, 7.571], [5.445, 3.518, 6.4], [1.832, 7.205, 14.014], [2.498, 2.081, 12.478], [2.313, 3.588, 6.034], [0.058, 5.784, 7.809], [3.566, 6.977, 9.482], [2.123, 4.816, 12.201], [0.138, 5.9, 6.194], [1.889, 1.726, 8.266], [6.103, 8.648, 13.896], [4.656, 7.613, 8.376], [0.449, 7.038, 10.076], [1.5, 8.738, 13.503], [8.176, 3.726, 9.194], [2.177, 0.62, 5.59], [10.296, 10.442, 8.872], [4.181, 5.221, 13.253], [2.82, 9.652, 13.392], [8.889, 0.044, 9.632], [8.821, 9.131, 5.513], [3.919, 3.954, 5.942], [5.776, 3.847, 7.99], [0.394, 7.495, 5.845], [2.238, 0.575, 7.198], [6.264, 9.827, 5.33], [5.817, 10.323, 11.233], [7.304, 8.705, 5.958], [3.407, 1.97, 11.103], [0.842, 5.735, 9.192], [0.587, 9.169, 14.768], [0.914, 9.733, 9.781], [6.553, 5.453, 10.18], [7.065, 0.861, 11.53], [3.657, 4.882, 11.654], [7.601, 5.665, 6.04], [6.919, 4.729, 8.794], [8.43, 1.634, 15.487], [5.208, 9.59, 14.89], [7.612, 5.646, 7.663], [4.147, 6.1, 10.742], [9.173, 5.46, 5.594], [6.64, 3.562, 12.052], [2.057, 3.175, 7.581], [10.387, 9.056, 6.001], [2.818, 8.19, 10.247], [5.102, 0.3, 5.986], [7.246, 4.958, 11.602], [5.566, 8.991, 8.336], [2.455, 5.949, 8.847], [1.222, 8.383, 10.55], [5.661, 5.737, 13.897], [7.103, 7.134, 5.503], [6.792, 5.99, 12.776], [1.957, 2.213, 5.168], [9.361, 3.748, 10.342], [1.336, 4.87, 5.684], [4.481, 0.768, 11.425], [5.819, 9.561, 9.827], [4.078, 3.471, 11.006], [0.335, 4.344, 9.878], [2.764, 1.673, 9.65], [9.873, 2.214, 16.118], [3.822, 0.609, 14.29], [7.059, 2.138, 16.302], [6.724, 7.099, 16.341], [1.339, 7.249, 20.338], [5.914, 4.659, 15.05], [1.589, 3.967, 14.388], [8.339, 5.883, 21.814], [10.089, 4.584, 21.442], [4.842, 2.0, 20.341], [4.842, 5.88, 21.81], [10.002, 5.706, 17.756], [8.372, 4.606, 17.486], [1.349, 2.891, 16.104], [8.472, 8.409, 16.201], [6.587, 9.833, 21.44], [6.592, 4.587, 21.441], [9.362, 2.309, 11.021], [6.471, 0.678, 17.784], [6.588, 8.36, 20.048], [1.092, 4.386, 17.498], [1.338, 1.998, 20.342], [1.423, 6.899, 18.118], [1.338, 8.689, 21.863], [8.337, 0.631, 21.817], [5.075, 8.439, 16.795], [10.037, 0.568, 17.67], [10.087, 9.834, 21.441], [3.09, 3.11, 20.056], [10.09, 3.11, 20.054], [8.336, 8.69, 21.86], [4.843, 3.44, 21.867], [2.964, 9.147, 16.662], [10.381, 9.175, 17.291], [2.819, 6.155, 15.918], [4.67, 6.972, 18.123], [4.836, 0.631, 21.813], [10.089, 8.36, 20.051], [3.089, 8.361, 20.051], [4.863, 1.942, 18.274], [8.339, 7.248, 20.335], [3.107, 5.322, 17.698], [6.921, 9.328, 17.206], [4.838, 7.249, 20.336], [3.09, 4.584, 21.443], [1.358, 1.513, 18.006], [1.34, 5.879, 21.811], [7.639, 8.586, 14.367], [6.788, 5.732, 17.748], [9.993, 6.857, 16.091], [4.653, 1.053, 16.173], [1.332, 7.93, 16.226], [5.256, 7.266, 14.258], [8.34, 3.441, 21.867], [8.33, 1.381, 18.339], [10.086, 5.831, 19.855], [5.263, 1.977, 13.883], [8.339, 1.998, 20.342], [3.249, 3.522, 16.527], [1.339, 3.438, 21.87], [3.082, 0.582, 19.856], [2.293, 1.19, 15.546], [3.089, 5.833, 19.856], [10.085, 0.582, 19.857], [3.263, 0.53, 17.582], [4.839, 8.688, 21.864], [6.586, 0.582, 19.856], [5.215, 3.1, 16.164], [4.806, 9.85, 18.196], [1.336, 0.63, 21.815], [6.591, 5.832, 19.853], [6.592, 3.111, 20.053], [3.088, 9.836, 21.441], [1.857, 3.423, 12.921], [8.525, 1.076, 10.671], [8.437, 7.127, 18.241], [5.157, 4.527, 17.644], [8.168, 1.897, 13.956], [8.696, 0.102, 16.017], [2.456, 5.583, 14.154], [6.779, 2.097, 12.912], [5.848, 9.194, 12.397]]}, "structure_after_r2SCAN": {"cell_angstrom": [10.5, 10.5, 27.0], "elements": "O O O O O O O O O O Si O O Si O Si O Si Si Si O O Si O Si Si O O O O O O O O O Si Si Si Si O O O O Si Si Si Si O O O O O O Si O Si Si Si O Si Si O O O Si O O O O O O O Hf O O Hf O O O Hf Hf O Hf O Hf Hf Hf Hf O Hf O O Hf O O O Hf Hf Hf O O O O O O O O O O O O Hf Hf O Hf Hf O O O Hf O O Hf O O O O O Hf O O O O O O Hf O O Hf O O O O Hf Be Be O O O O Al Al O", "tags": "000000101001100110010111001110000001011111110011010100101011101010111111111211222211112211212122112222211112221211221211111121212122122122112222111111111", "positions_angstrom": [[5.554, 1.892, 6.106], [6.562, 4.452, 5.598], [10.26, 9.547, 7.543], [0.335, 1.472, 8.662], [4.855, 10.169, 7.47], [3.696, 0.195, 5.13], [8.94, 4.936, 11.355], [0.95, 10.071, 5.217], [0.856, 8.611, 12.063], [6.982, 8.707, 7.571], [5.445, 3.518, 6.4], [2.043, 7.209, 13.945], [2.546, 2.104, 12.403], [2.313, 3.588, 6.034], [0.058, 5.784, 7.809], [3.583, 6.969, 9.463], [2.257, 4.838, 12.157], [0.138, 5.9, 6.194], [1.889, 1.726, 8.266], [6.301, 8.617, 13.793], [4.656, 7.613, 8.376], [0.474, 7.028, 10.058], [1.662, 8.734, 13.432], [8.184, 3.725, 9.189], [2.177, 0.62, 5.59], [10.296, 10.442, 8.872], [4.347, 5.217, 13.176], [2.987, 9.628, 13.286], [8.894, 0.044, 9.627], [8.821, 9.131, 5.513], [3.919, 3.954, 5.942], [5.776, 3.847, 7.99], [0.394, 7.495, 5.845], [2.238, 0.575, 7.198], [6.264, 9.827, 5.33], [5.888, 10.346, 11.196], [7.304, 8.705, 5.958], [3.466, 1.966, 11.058], [0.869, 5.725, 9.175], [0.774, 9.149, 14.716], [0.918, 9.726, 9.774], [6.607, 5.49, 10.168], [7.12, 0.901, 11.479], [3.785, 4.868, 11.598], [7.601, 5.665, 6.04], [6.919, 4.729, 8.794], [8.67, 1.589, 15.355], [5.452, 9.584, 14.796], [7.612, 5.646, 7.663], [4.223, 6.097, 10.686], [9.173, 5.46, 5.594], [6.737, 3.624, 12.034], [2.057, 3.175, 7.581], [10.387, 9.056, 6.001], [2.837, 8.172, 10.236], [5.102, 0.3, 5.986], [7.351, 5.007, 11.558], [5.566, 8.991, 8.336], [2.476, 5.937, 8.834], [1.245, 8.373, 10.527], [5.817, 5.734, 13.839], [7.103, 7.134, 5.503], [6.932, 6.056, 12.72], [1.957, 2.213, 5.168], [9.406, 3.745, 10.302], [1.336, 4.87, 5.684], [4.542, 0.768, 11.433], [5.844, 9.588, 9.8], [4.178, 3.452, 10.942], [0.389, 4.316, 9.842], [2.806, 1.648, 9.622], [10.12, 2.159, 15.967], [4.027, 0.562, 14.186], [7.3, 2.068, 16.183], [7.017, 7.017, 16.186], [1.622, 7.151, 20.195], [6.114, 4.633, 14.951], [1.748, 3.972, 14.329], [8.622, 5.785, 21.671], [10.372, 4.486, 21.3], [5.124, 1.902, 20.198], [5.124, 5.782, 21.667], [10.264, 5.637, 17.617], [8.651, 4.544, 17.285], [1.591, 2.835, 16.0], [8.734, 8.346, 16.031], [6.87, 9.735, 21.297], [6.875, 4.489, 21.298], [9.394, 2.319, 11.004], [6.748, 0.59, 17.642], [6.871, 8.262, 19.905], [1.354, 4.315, 17.408], [1.621, 1.9, 20.199], [1.684, 6.837, 17.996], [1.621, 8.591, 21.72], [8.62, 0.533, 21.674], [5.342, 8.355, 16.654], [10.3, 0.497, 17.524], [10.37, 9.736, 21.298], [3.373, 3.012, 19.914], [10.372, 3.012, 19.912], [8.619, 8.592, 21.717], [5.126, 3.342, 21.724], [3.222, 9.087, 16.535], [10.606, 9.101, 17.195], [3.06, 6.092, 15.802], [4.959, 6.898, 17.989], [5.119, 0.533, 21.67], [10.372, 8.262, 19.908], [3.372, 8.263, 19.908], [5.151, 1.856, 18.139], [8.622, 7.15, 20.193], [3.378, 5.242, 17.569], [7.2, 9.236, 17.075], [5.121, 7.151, 20.193], [3.373, 4.486, 21.3], [1.621, 1.443, 17.883], [1.623, 5.781, 21.668], [7.847, 8.545, 14.222], [7.064, 5.648, 17.594], [10.261, 6.789, 15.96], [4.86, 0.998, 16.052], [1.582, 7.876, 16.121], [5.416, 7.264, 14.236], [8.623, 3.343, 21.724], [8.606, 1.307, 18.193], [10.369, 5.733, 19.712], [5.436, 2.001, 13.826], [8.622, 1.9, 20.2], [3.494, 3.448, 16.42], [1.621, 3.34, 21.728], [3.364, 0.484, 19.713], [2.512, 1.14, 15.419], [3.372, 5.735, 19.714], [10.368, 0.484, 19.715], [3.526, 0.45, 17.466], [5.122, 8.59, 21.721], [6.869, 0.484, 19.714], [5.446, 3.02, 16.031], [5.087, 9.775, 18.043], [1.619, 0.532, 21.672], [6.874, 5.734, 19.71], [6.875, 3.013, 19.911], [3.37, 9.738, 21.298], [1.945, 3.446, 12.855], [8.565, 1.09, 10.649], [8.699, 7.034, 18.11], [5.423, 4.453, 17.516], [8.359, 1.892, 13.836], [8.941, 0.051, 15.863], [2.626, 5.569, 14.064], [6.936, 2.142, 12.85], [5.981, 9.177, 12.314]]}, "run_times": ["melt and quench of 2 cells with the learned potential PET-MAD, 64 runs (153 atoms): 2,022 to 5,559 s each on 4 vCPUs (AMD EPYC, Intel Xeon).", "r²SCAN relaxation, 128 runs (153 atoms): 87 to 717 s each on 16 vCPUs (AMD EPYC, Intel Xeon).", "HSE06 single point, 4 runs (153 atoms): 352 to 826 s each on 16 vCPUs (AMD EPYC, Intel Xeon)."]}